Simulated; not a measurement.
{"formula": "Rb3Zn2F9", "space_group": "R-3c", "property": "plasma frequency and Fermi velocity", "method": {"name": "r²SCAN", "program": "The DFT code and BoltzTraP2 26.3.1", "known_error": "In our tests on 28 metals, its plasma frequencies missed the measured ones by 13% in the median and were mostly too high, most of all in the magnets Fe and FeSn, at 1.7 and 2.6 times the measured."}, "notes": ["BoltzTraP2 interpolated the bands from 396 irreducible k-points. The sums over the Fermi surface are at 300 K, without spin–orbit coupling. The plasma frequency is Drude's, unscreened. All electrons are taken to have one mean free path λ, which isn't calculated. Correlations that make electrons heavier are left out.", "These are the figures of the magnetic order that is given, and can change much with that order.", "The remaining notes are on the crystal's structure and ground state.", "Without a U, r²SCAN can turn an insulating oxide or halide with moments into a metal.", "r²SCAN can give a metal moments that are too large, or that the real one lacks, and can choose the wrong order."], "caution": "The crystal's structure or ground state is in some doubt; see the notes after the results.", "structure": {"cell": {"a": 10.284, "c": 14.43}, "sites": [["Rb", "18e", 0.3416, 0, 0.25], ["Zn", "12c", 0, 0, 0.1525], ["F", "18e", 0.8576, 0, 0.25], ["F", "36f", 0.0012, 0.1627, 0.4078]], "relaxed_in": "r²SCAN", "starting_structure": "a calculated one from the Alexandria database"}, "values": {"plasma_frequency_eV": 0.49, "rms_fermi_velocity_1e5_m_per_s": 0.45, "resistivity_times_mean_free_path_1e-16_ohm_m2": 103, "lowest_plasma_frequency_eV": 0.44, "highest_plasma_frequency_eV": 0.57, "resistivity_times_mean_free_path_along_best_axis_1e-16_ohm_m2": 74.2, "resistivity_times_mean_free_path_along_worst_axis_1e-16_ohm_m2": 128, "spin_polarisation_of_current_percent": -100}, "ground_state": {"method": "r²SCAN", "program": "dft", "energy_above_hull_meV_per_atom": 42, "magnetic_order": "ferromagnetic"}, "notes_on_the_results": {"notes": ["The plasma frequency is 0.44 eV in the ab plane and 0.57 along c, with a root mean square of 0.49.", "The resistivity times λ is 128 × 10⁻¹⁶ Ω m² in the ab plane and 74.2 along c, with a harmonic mean of 103.", "The mean plasma frequency is 0.00 eV for the majority spin and 0.49 eV for the minority spin, which add in squares. In these sums the two spins have 0.00 and 0.70 states per eV and atom. With one relaxation time, the current's spin polarisation is 100%, in favour of the minority spin.", "The remaining notes are on the crystal's structure and ground state.", "The Zn ions lie on a symmetry axis and, by a rough count from the net moment, may have their d level partly filled. Uniform strains that split it led to no clearly lower state, but no run started from a Jahn–Teller distortion that alternates from ion to ion. So r²SCAN could have missed a gap that needs such a distortion, or an order of the orbitals or charges.", "The ground state's Fermi level lies about 0.1 eV below a gap of about 6.7 eV, with 4 holes between them for every 28 atoms."]}, "run_times": {"this_property": ["r²SCAN single point with band energies, 8 runs (28 atoms, 200 k-points, spin-polarised): from 51 s (bands at 58 k-points) to 2.0 min (bands at 320 k-points) on 16 vCPUs, summing to 12 min.", "BoltzTraP2, band interpolation and Boltzmann transport, 4 runs (28 atoms, 8 bands): from 2 s (28 irreducible k-points) to 3 s (396 irreducible k-points) on 4 vCPUs (AMD EPYC), summing to 10 s.", "Together these used 3.3 vCPU-hours."]}}